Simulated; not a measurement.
{"formula": "Y4O4S3", "space_group": "Amm2", "property": "large polarons", "method": {"name": "r²SCAN, by Fröhlich's model and Feynman's solution of it, from the band masses, the Born charges and the vibrations at Γ", "program": "dft", "known_error": "In our tests on six simple semiconductors and halides, the electrons' coupling lay within 20% of the value that follows from measurements in five (listed by Devreese, arXiv:cond-mat/0004497) and was half of it in CuCl (whose measured phonon we took from memory), and holes, edges of d or f bands and compounds of Pb, Bi or Po weren't tested."}, "notes": ["Masses are in electron masses, at the polar phonons' energy from each band edge, and α is the Fröhlich coupling. The model leaves out short-range forces, which can trap a carrier whatever its α.", "Here k is in the reciprocal vectors of the cell that is given.", "The remaining notes are on the crystal's structure and ground state.", "The gap in r²SCAN is typically 20 to 30% too narrow, by our tests."], "values": {"electron_frohlich_coupling": 1.78, "electron_polaron_binding_meV": 88, "electron_polaron_mass_m_e": 0.64, "hole_frohlich_coupling": 2.27, "hole_polaron_binding_meV": 110, "hole_polaron_mass_m_e": 1.6, "mean_longitudinal_polar_phonon_meV": 47}, "structure": {"cell": {"a": 8.155, "b": 3.775, "c": 12.082}, "sites": [["Y", "2a", 0, 0, 0], ["Y", "2b", 0.5, 0, 0.0175], ["Y", "4c", 0.2358, 0, 0.6865], ["O", "2a", 0, 0, 0.5925], ["O", "2b", 0.5, 0, 0.6198], ["O", "4c", 0.2449, 0, 0.0854], ["S", "2a", 0, 0, 0.3172], ["S", "4c", 0.3683, 0, 0.3521]], "relaxed_in": "r²SCAN", "starting_structure": "a calculated one, made by putting other elements into a structure from the Materials Project or the Crystallography Open Database and relaxing it with the learned potential PET-OMat"}, "ground_state": {"method": "r²SCAN", "program": "dft", "energy_above_hull_meV_per_atom": 27, "magnetic_order": "none"}, "notes_on_the_results": {"notes": ["ε∞ is 5.47 and ε₀ is 16.7, and 1/ε∞ − 1/ε₀, as a mean over directions, is 0.124. The longitudinal polar modes that screen most lie between 21 and 70 meV. One mean stands for them only roughly.", "Electrons, at the zone-boundary point k = (0.5, 0, 0): the conductivity mass is 0.38, and α uses ⟨√m⟩² = 0.62. Summed over the polar modes, α is 1.78, and with a mean phonon of 48 meV the length √(ħ/2mω) is 11.3 Å. The polaron is bound by 87.7 meV, and its mass is 0.64. With the band's anisotropy, the coupling is taken to add to the polaron's mass as α = 2.66 would in a round band. By direction and band, the masses run from about 0.14 to 3.2 or more, so one mass stands for them only roughly.", "Holes, at the zone-boundary point k = (0.5, 0, 0): the conductivity mass is 0.91, and α uses ⟨√m⟩² = 1.1. Summed over the polar modes, α is 2.27, and with a mean phonon of 47 meV the length √(ħ/2mω) is 8.6 Å. The polaron is bound by 110 meV, and its mass is 1.6. With the band's anisotropy, the coupling is taken to add to the polaron's mass as α = 2.87 would in a round band. By direction and band, the masses run from about 0.44 to 3.2 or more, so one mass stands for them only roughly."]}, "run_times": {"this_property": ["r²SCAN DFPT Γ-point phonons, permittivity and Born charges with their ground state (11 atoms, 96 k-points, further k-points of its own for the field's response): 2.3 min on 16 vCPUs (Intel Xeon).", "r²SCAN single point with band energies, 4 runs (11 atoms, 48 k-points): from 10 s (bands at 6 k-points) to 19 s (bands at 56 k-points) on 4 vCPUs (Intel Xeon), summing to 51 s.", "Together these used 41 vCPU-minutes."]}}